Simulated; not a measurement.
{"material": "Ba₀.₅Sr₀.₅Sn₀.₅Ti₀.₅O₃/La₀.₅Bi₀.₅ScO₃ on Ba₀.₅Sr₀.₅Sn₀.₅Ti₀.₅O₃(001)", "family": "junctions of perovskite oxides", "design": {"substrate": "Ba0.5Sr0.5Sn0.5Ti0.5O3", "face": "001", "first": "Ba0.5Sr0.5Sn0.5Ti0.5O3", "second": "La0.5Bi0.5ScO3"}, "junction": "Ba₀.₅Sr₀.₅Sn₀.₅Ti₀.₅O₃/La₀.₅Bi₀.₅ScO₃ on Ba₀.₅Sr₀.₅Sn₀.₅Ti₀.₅O₃(001)", "structure": "perovskite", "substrate": "Ba₀.₅Sr₀.₅Sn₀.₅Ti₀.₅O₃", "face": "(001)", "method": {"program": "dft", "version": "0.2.0 for most permittivities and relaxations of superlattices", "settings": "PAW at 520 eV. Each layer is relaxed in r²SCAN as a strained bulk crystal. Its band edges are those of a dielectric-dependent hybrid, which is PBE0 with its share of exact exchange set once to the inverse of the layer's electronic permittivity in r²SCAN. r²SCAN adds the shifts from a finer k-mesh and from spin–orbit coupling. The potentials at the atoms of an r²SCAN superlattice line up the two layers, whose middles are held while the interfaces relax, and the barriers are the mean of its two interfaces'."}, "check_against_measurements": {"summary": "The barrier for holes was compared with five measured junctions (Schafranek et al., 2011; Treske et al., 2015; Baniecki et al., 2017; Kim et al., 2019; Hoffmann et al., 2026), which are too few for a verdict. Two of the five are photoemission values that their authors think 0.3 and 0.4 eV too small, and two more junctions were left out since laboratories disagree. Its mean error was 0.58 eV in a value, more than the measured values' mean size of 0.34 eV, and 0.43 eV in a change between two junctions, which beats predicting no change (0.73 eV) only through one of the five. Two barriers calculated as 1.1 eV were measured as 0.16 and 0.30 eV, and one calculated as −0.54 eV as 0.15 eV. HSE06, which hadn't been chosen beforehand, did better on the same five, with 0.37 eV in a value and 0.16 eV in a change. The barrier for electrons did worse than predicting no change, with a mean error of 1.2 eV on six junctions, whose values were derived from valence offsets and gaps, or from tunnelling fits that their authors call underestimates (Kim et al., 2017 and 2019; Cho et al., 2021). Alloys and the gaps are unchecked.", "properties": {"barrier for holes": {"bar": "missed, with too few cases, an error in a change of 0.43 eV, against a bar of 0.35 and 0.73 for predicting no change, and an error in a value of 0.58 eV, against a bar of 0.17", "least_change_taken_as_resolved": "0.75 eV"}}, "failed": {"barrier for electrons": "an error in a change of 0.83 eV, against a bar of 0.13 and 0.27 for predicting no change"}}, "warnings": "An alloy is one small ordered cell, the interfaces are undoped, and the atoms don't vibrate. Whether a layer could be grown, or would relax its strain, separate or take another structure, is untested. Each bulk layer keeps a centre of inversion, so a ferroelectric is calculated unpolarised. The superlattice's free planes can polarise. In five junctions with a titanate, barring their moves in the plane changed the r²SCAN line-up by up to 0.05 eV. Relaxed in the DFT code's r²SCAN, eleven alloys' lattice constants lay from 0.1% below to 0.8% above the interpolated ones, so an alloy's strains can be out by that much. Two B cations in equal amounts are in rock-salt order, whose gap may be far from a random alloy's. The layers share an AO plane at one interface and a BO₂ plane at the other, and the barriers are the mean of the two. Those planes leave no charge even where the cations' valences differ, so any electron gas is left out.", "definitions": "The barrier for electrons is the second layer's conduction edge less the first's, and that for holes is the first's valence edge less the second's. Of the four methods, the last is the result, and the only one that the check against measurements speaks of. The substrate only sets the lattice in the plane. Strain is positive under tension, against a lattice that in an alloy is interpolated linearly between calculated ones.", "barriers_from_the_first_layer_into_the_second_eV": {"r²SCAN": {"electrons": 0.809, "holes": -0.759}, "HSE06": {"electrons": 0.608, "holes": -1.063}, "dielectric-dependent hybrid": {"electrons": 0.541, "holes": -1.138}, "that hybrid with spin–orbit coupling": {"electrons": -0.126, "holes": -1.135}}, "calculated_alignment": "straddling (type I)", "layers": [{"material": "Ba₀.₅Sr₀.₅Sn₀.₅Ti₀.₅O₃", "is_an_ordered_model_of_an_alloy": true, "strains_along_the_cell_vectors_in_the_plane_percent": [0.0, 0.0], "principal_strains_in_the_plane_percent": [0.0, 0.0], "strain_along_the_growth_percent": 0.09, "mean_bonds_A": {"Sn–O": 2.056, "Ti–O": 1.965}, "mean_B_O_B_angles_degrees": {"in the plane": 178.2, "across the plane": 180.0}, "electronic_permittivity_r2scan": 4.69, "share_of_exact_exchange": 0.213, "orbitals_of_the_edges_r2scan": {"valence": {"O 2p": 1.0}, "conduction": {"O 2p": 0.109, "Ti 3d": 0.845, "Ba 5s": 0.005, "Ba 6s": 0.04}}, "gap_eV": {"r²SCAN": 3.468, "HSE06": 4.702, "dielectric-dependent hybrid": 5.096, "that hybrid with spin–orbit coupling": 5.092}, "structure_before_relaxing_A": {"symbols": ["O", "O", "O", "O", "O", "O", "O", "O", "O", "O", "O", "O", "Sn", "Ti", "Ti", "Sn", "Ba", "Sr", "Ba", "Sr"], "cell": [[5.684, 0.0, 0.0], [0.0, 5.684, 0.0], [0.0, 0.0, 8.039]], "positions": [[1.2789, 1.5631, -0.20096], [4.1209, 1.2789, 0.20096], [1.5631, 4.4051, -0.20096], [4.4051, 4.1209, 0.20096], [0.284222, 0.0, 2.00975], [2.557778, 2.842, 2.00975], [1.2789, 1.5631, 4.22046], [4.1209, 1.2789, 3.81854], [1.5631, 4.4051, 4.22046], [4.4051, 4.1209, 3.81854], [-0.284222, 0.0, 6.02925], [3.126222, 2.842, 6.02925], [0.0, 0.0, 0.0], [2.842, 2.842, 0.0], [0.0, 0.0, 4.0195], [2.842, 2.842, 4.0195], [2.842, 0.0, 2.00975], [0.0, 2.842, 2.00975], [2.842, 0.0, 6.02925], [0.0, 2.842, 6.02925]]}, "structure_after_relaxing_A": {"symbols": ["O", "O", "O", "O", "O", "O", "O", "O", "O", "O", "O", "O", "Sn", "Ti", "Ti", "Sn", "Ba", "Sr", "Ba", "Sr"], "cell": [[5.684, 0.0, 0.0], [0.0, 5.684, 0.0], [-2.8e-05, -1e-05, 8.046406]], "positions": [[1.430958, 1.475086, 8.045605], [4.254294, 1.476416, -2.1e-05], [1.429678, 4.207575, 8.046428], [4.253014, 4.208904, 0.000801], [0.000413, 0.000728, 2.057187], [2.841386, 2.841557, 1.966062], [1.366764, 1.411129, 4.024037], [4.318333, 1.412212, 4.023255], [1.365639, 4.271778, 4.023152], [4.317208, 4.272862, 4.02237], [5.683559, -0.000737, 5.98922], [2.842585, 2.842433, 6.080345], [0.0, -0.0, -0.0], [2.842, 2.842, -0.0], [-1.4e-05, -5e-06, 4.023203], [2.841986, 2.841995, 4.023203], [2.842141, -0.000728, 2.011407], [6.7e-05, 2.841776, 2.01136], [2.841831, 0.000718, 6.034999], [-9.5e-05, 2.842215, 6.035046]]}}, {"material": "La₀.₅Bi₀.₅ScO₃", "is_an_ordered_model_of_an_alloy": true, "strains_along_the_cell_vectors_in_the_plane_percent": [-0.54, -0.54], "principal_strains_in_the_plane_percent": [-0.54, -0.54], "strain_along_the_growth_percent": 0.63, "mean_bonds_A": {"Sc–O": 2.109}, "mean_B_O_B_angles_degrees": {"in the plane": 145.9, "across the plane": 146.8}, "electronic_permittivity_r2scan": 5.33, "share_of_exact_exchange": 0.188, "orbitals_of_the_edges_r2scan": {"valence": {"O 2p": 0.798, "La 5d": 0.007, "La 4f": 0.01, "Bi 6s": 0.164, "Bi 6p": 0.013}, "conduction": {"O 2s": 0.058, "O 2p": 0.15, "Sc 3d": 0.209, "La 5d": 0.021, "La 4f": 0.03, "Bi 6p": 0.519}}, "gap_eV": {"r²SCAN": 3.519, "HSE06": 4.247, "dielectric-dependent hybrid": 4.5, "that hybrid with spin–orbit coupling": 3.831}, "structure_before_relaxing_A": {"symbols": ["O", "O", "O", "O", "O", "O", "O", "O", "O", "O", "O", "O", "Sc", "Sc", "Sc", "Sc", "La", "Bi", "La", "Bi"], "cell": [[5.684, 0.0, 0.0], [0.0, 5.684, 0.0], [0.0, 0.0, 8.108418]], "positions": [[1.2789, 1.5631, -0.202716], [4.1209, 1.2789, 0.202716], [1.5631, 4.4051, -0.202716], [4.4051, 4.1209, 0.202716], [0.284192, 0.0, 2.027105], [2.557808, 2.842, 2.027105], [1.2789, 1.5631, 4.256925], [4.1209, 1.2789, 3.851493], [1.5631, 4.4051, 4.256925], [4.4051, 4.1209, 3.851493], [-0.284192, 0.0, 6.081314], [3.126192, 2.842, 6.081314], [0.0, 0.0, 0.0], [2.842, 2.842, 0.0], [0.0, 0.0, 4.054209], [2.842, 2.842, 4.054209], [2.842, 0.0, 2.027105], [0.0, 2.842, 2.027105], [2.842, 0.0, 6.081314], [0.0, 2.842, 6.081314]]}, "structure_after_relaxing_A": {"symbols": ["O", "O", "O", "O", "O", "O", "O", "O", "O", "O", "O", "O", "Sc", "Sc", "Sc", "Sc", "La", "Bi", "La", "Bi"], "cell": [[5.684, 0.0, 0.0], [0.0, 5.684, 0.0], [0.0, 0.0, 8.132784]], "positions": [[1.127637, 1.718653, 7.629915], [3.929125, 1.100215, 0.346952], [1.754875, 4.583785, 7.785832], [4.556363, 3.965347, 0.502869], [0.53362, 0.189376, 2.033196], [2.212307, 2.980666, 2.033196], [1.127637, 1.718653, 4.569261], [3.929125, 1.100215, 3.71944], [1.754875, 4.583785, 4.413345], [4.556363, 3.965347, 3.563523], [5.15038, -0.189376, 6.099588], [3.471693, 2.703334, 6.099588], [0.0, 0.0, -0.0], [2.842, 2.842, 0.0], [0.0, 0.0, 4.066392], [2.842, 2.842, 4.066392], [2.878166, -0.22568, 2.033196], [-0.06061, 2.657744, 2.033196], [2.805834, 0.22568, 6.099588], [0.06061, 3.026256, 6.099588]]}}], "superlattice": {"thicknesses_A": {"Ba₀.₅Sr₀.₅Sn₀.₅Ti₀.₅O₃": 22.1, "La₀.₅Bi₀.₅ScO₃": 26.4}, "atoms_held": [1, 3, 6, 8, 11, 14, 17, 20, 23, 26, 29, 31, 34, 36, 39, 42, 45, 48, 51, 53, 56, 59, 63, 66, 70, 73, 76, 79, 82, 85, 89, 92, 95, 98, 102, 105, 108, 111, 115, 118], "structure_before_relaxing_A": {"symbols": ["O", "O", "O", "O", "O", "O", "O", "O", "O", "O", "O", "O", "O", "O", "O", "O", "O", "O", "O", "O", "O", "O", "O", "O", "O", "O", "O", "O", "O", "O", "O", "O", "O", "Sn", "Sn", "Sn", "Ti", "Ti", "Ti", "Ti", "Ti", "Sn", "Sn", "Sn", "Ba", "Ba", "Ba", "Sr", "Sr", "Sr", "Ba", "Ba", "Sr", "Sr", "Sr", "O", "O", "O", "O", "O", "O", "O", "O", "O", "O", "O", "O", "O", "O", "O", "O", "O", "O", "O", "O", "O", "O", "O", "O", "O", "O", "O", "O", "O", "O", "O", "O", "O", "O", "O", "O", "O", "O", "O", "Sc", "Sc", "Sc", "Sc", "Sc", "Sc", "Sc", "Sc", "Sc", "Sc", "Sc", "Sc", "Sc", "La", "La", "La", "Bi", "Bi", "Bi", "La", "La", "La", "La", "Bi", "Bi", "Bi"], "cell": [[5.684, 0.0, 0.0], [0.0, 5.684, 0.0], [-7.7e-05, -2.8e-05, 48.559164]], "positions": [[1.430909, 1.475068, 48.558363], [1.430958, 1.475086, 8.045605], [1.43093, 1.475076, 16.092011], [4.254266, 1.476406, 8.046385], [4.254238, 1.476396, 16.092791], [1.429706, 4.207585, 2.2e-05], [1.429678, 4.207575, 8.046428], [1.42965, 4.207565, 16.092834], [4.252986, 4.208894, 8.047207], [4.252958, 4.208884, 16.093613], [0.000413, 0.000728, 2.057187], [0.000385, 0.000718, 10.103593], [0.000357, 0.000708, 18.149999], [2.841386, 2.841557, 1.966062], [2.841358, 2.841547, 10.012468], [2.84133, 2.841537, 18.058874], [1.366764, 1.411129, 4.024037], [1.366736, 1.411119, 12.070443], [1.366708, 1.411109, 20.116849], [4.318333, 1.412212, 4.023255], [4.318305, 1.412202, 12.069661], [4.318277, 1.412192, 20.116067], [1.365639, 4.271778, 4.023152], [1.365611, 4.271768, 12.069558], [1.365583, 4.271758, 20.115964], [4.317208, 4.272862, 4.02237], [4.31718, 4.272852, 12.068776], [4.317152, 4.272842, 20.115182], [5.683559, 5.683263, 5.98922], [5.683531, 5.683253, 14.035626], [2.842585, 2.842433, 6.080345], [2.842557, 2.842423, 14.126751], [2.842529, 2.842413, 22.173157], [0.0, -0.0, -0.0], [5.683972, 5.68399, 8.046406], [5.683944, 5.68398, 16.092812], [2.841972, 2.84199, 8.046406], [2.841944, 2.84198, 16.092812], [5.683986, 5.683995, 4.023203], [5.683958, 5.683985, 12.069609], [5.68393, 5.683975, 20.116015], [2.841986, 2.841995, 4.023203], [2.841958, 2.841985, 12.069609], [2.84193, 2.841975, 20.116015], [2.842141, 5.683272, 2.011407], [2.842113, 5.683262, 10.057813], [2.842085, 5.683252, 18.104219], [6.7e-05, 2.841776, 2.01136], [3.9e-05, 2.841766, 10.057766], [1.1e-05, 2.841756, 18.104172], [2.841831, 0.000718, 6.034999], [2.841803, 0.000708, 14.081405], [5.683905, 2.842215, 6.035046], [5.683877, 2.842205, 14.081452], [5.683849, 2.842195, 22.127858], [1.12756, 1.718626, 23.657943], [1.12756, 1.718626, 31.790727], [1.12756, 1.718626, 39.923511], [3.929048, 1.100188, 24.507764], [3.929048, 1.100188, 32.640548], [3.929048, 1.100188, 40.773332], [3.929125, 1.100215, 0.346952], [1.754798, 4.583758, 23.81386], [1.754798, 4.583758, 31.946644], [1.754798, 4.583758, 40.079428], [4.556286, 3.96532, 24.663681], [4.556286, 3.96532, 32.796465], [4.556286, 3.965319, 40.929249], [4.556363, 3.965347, 0.502869], [0.533543, 0.189349, 26.194008], [0.533543, 0.189349, 34.326792], [0.533543, 0.189349, 42.459576], [2.21223, 2.980639, 26.194008], [2.21223, 2.980638, 34.326792], [2.21223, 2.980638, 42.459576], [1.12756, 1.718626, 28.730073], [1.12756, 1.718626, 36.862857], [1.12756, 1.718626, 44.995641], [3.929048, 1.100188, 27.880252], [3.929048, 1.100188, 36.013036], [3.929048, 1.100188, 44.14582], [1.754798, 4.583758, 28.574157], [1.754798, 4.583758, 36.706941], [1.754798, 4.583758, 44.839725], [4.556286, 3.96532, 27.724335], [4.556286, 3.96532, 35.857119], [4.556286, 3.965319, 43.989903], [5.150303, 5.494597, 22.127616], [5.150303, 5.494597, 30.2604], [5.150303, 5.494596, 38.393184], [5.150303, 5.494597, 46.525968], [3.471616, 2.703306, 30.2604], [3.471616, 2.703306, 38.393184], [3.471616, 2.703306, 46.525968], [5.683923, 5.683973, 24.160812], [5.683923, 5.683972, 32.293596], [5.683923, 5.683972, 40.42638], [2.841923, 2.841973, 24.160812], [2.841923, 2.841973, 32.293596], [2.841923, 2.841973, 40.42638], [2.842, 2.842, -0.0], [5.683923, 5.683972, 28.227204], [5.683923, 5.683972, 36.359988], [5.683923, 5.683972, 44.492772], [2.841923, 2.841973, 28.227204], [2.841923, 2.841973, 36.359988], [2.841923, 2.841973, 44.492772], [2.878089, 5.458292, 26.194008], [2.878089, 5.458293, 34.326792], [2.878089, 5.458293, 42.459576], [5.623313, 2.657717, 26.194008], [5.623313, 2.657717, 34.326792], [5.623313, 2.657717, 42.459576], [2.805757, 0.225653, 22.127616], [2.805757, 0.225653, 30.2604], [2.805757, 0.225653, 38.393184], [2.805757, 0.225653, 46.525968], [0.060533, 3.026229, 30.2604], [0.060533, 3.026228, 38.393184], [0.060533, 3.026228, 46.525968]]}, "structure_after_relaxing_A": {"symbols": ["O", "O", "O", "O", "O", "O", "O", "O", "O", "O", "O", "O", "O", "O", "O", "O", "O", "O", "O", "O", "O", "O", "O", "O", "O", "O", "O", "O", "O", "O", "O", "O", "O", "Sn", "Sn", "Sn", "Ti", "Ti", "Ti", "Ti", "Ti", "Sn", "Sn", "Sn", "Ba", "Ba", "Ba", "Sr", "Sr", "Sr", "Ba", "Ba", "Sr", "Sr", "Sr", "O", "O", "O", "O", "O", "O", "O", "O", "O", "O", "O", "O", "O", "O", "O", "O", "O", "O", "O", "O", "O", "O", "O", "O", "O", "O", "O", "O", "O", "O", "O", "O", "O", "O", "O", "O", "O", "O", "O", "Sc", "Sc", "Sc", "Sc", "Sc", "Sc", "Sc", "Sc", "Sc", "Sc", "Sc", "Sc", "Sc", "La", "La", "La", "Bi", "Bi", "Bi", "La", "La", "La", "La", "Bi", "Bi", "Bi"], "cell": [[5.684, 0.0, 0.0], [0.0, 5.684, 0.0], [-7.7e-05, -2.8e-05, 48.559164]], "positions": [[1.170497, 1.645871, 48.189129], [1.430958, 1.475086, 8.045605], [1.437562, 1.467651, 16.02561], [4.254266, 1.476406, 8.046385], [4.255402, 1.492071, 16.139418], [1.692277, 4.55904, -0.331996], [1.429678, 4.207575, 8.046428], [1.411471, 4.194459, 16.038887], [4.252986, 4.208894, 8.047207], [4.236474, 4.212865, 16.150259], [0.126459, 0.06872, 2.055224], [0.000385, 0.000718, 10.103593], [0.143663, 0.044453, 18.148598], [2.637873, 2.829598, 2.019937], [2.841358, 2.841547, 10.012468], [2.652855, 2.837592, 18.080411], [1.372838, 1.378928, 4.131098], [1.366736, 1.411119, 12.070443], [1.355928, 1.46408, 20.370258], [4.324892, 1.42171, 4.003241], [4.318305, 1.412202, 12.069661], [4.255681, 1.325535, 19.978393], [1.32154, 4.243729, 4.105513], [1.365611, 4.271768, 12.069558], [1.541913, 4.431523, 20.380645], [4.295603, 4.282552, 3.969567], [4.31718, 4.272852, 12.068776], [4.453128, 4.177476, 19.884906], [5.637789, 5.670222, 6.000335], [5.683531, 5.683253, 14.035626], [2.880536, 2.848452, 6.090405], [2.842557, 2.842423, 14.126751], [3.233131, 2.781077, 22.11275], [-0.012586, 0.006706, -0.025372], [5.683972, 5.68399, 8.046406], [5.679909, 5.682988, 16.104297], [2.841972, 2.84199, 8.046406], [2.80317, 2.839984, 16.087348], [5.700066, 5.675573, 4.042831], [5.683958, 5.683985, 12.069609], [5.627422, 5.70018, 20.167505], [2.828251, 2.833705, 4.040735], [2.841958, 2.841985, 12.069609], [2.871329, 2.878762, 20.125167], [2.853288, 5.656733, 2.051543], [2.842113, 5.683262, 10.057813], [2.836405, 5.680743, 18.106285], [0.014307, 2.786067, 2.144654], [3.9e-05, 2.841766, 10.057766], [-0.008532, 2.817183, 18.049659], [2.843729, -0.004094, 6.048034], [2.841803, 0.000708, 14.081405], [5.671476, 2.83883, 6.061371], [5.683877, 2.842205, 14.081452], [5.721992, 2.980897, 22.09937], [1.222457, 1.609568, 23.736543], [1.12756, 1.718626, 31.790727], [1.133713, 1.71599, 39.906143], [3.948455, 1.068479, 24.406791], [3.929048, 1.100188, 32.640548], [3.934922, 1.111776, 40.769753], [3.999518, 1.121501, 0.032342], [1.756059, 4.563577, 23.808132], [1.754798, 4.583758, 31.946644], [1.751262, 4.583662, 40.065824], [4.574585, 3.940599, 24.60511], [4.556286, 3.96532, 32.796465], [4.549169, 3.975873, 40.92814], [4.666334, 3.91146, 0.154869], [0.527382, 0.136806, 26.197857], [0.533543, 0.189349, 34.326792], [0.536133, 0.180377, 42.427728], [2.210941, 2.995743, 26.192619], [2.21223, 2.980638, 34.326792], [2.204905, 2.982024, 42.431736], [1.129491, 1.713116, 28.730524], [1.12756, 1.718626, 36.862857], [1.172562, 1.67489, 44.976622], [3.918738, 1.093358, 27.861578], [3.929048, 1.100188, 36.013036], [3.941949, 1.100044, 44.166753], [1.7496, 4.576763, 28.579898], [1.754798, 4.583758, 36.706941], [1.7875, 4.615798, 44.752328], [4.551106, 3.96434, 27.695559], [4.556286, 3.96532, 35.857119], [4.566847, 3.965051, 43.987829], [5.282083, 5.582802, 22.041565], [5.146792, 5.493151, 30.256402], [5.150303, 5.494596, 38.393184], [5.240414, 5.413264, 46.486881], [3.473927, 2.702218, 30.254892], [3.471616, 2.703306, 38.393184], [3.380158, 2.787314, 46.472945], [5.729588, 5.687009, 24.179055], [5.683923, 5.683972, 32.293596], [5.685913, 5.691962, 40.412312], [2.803746, 2.815455, 24.154404], [2.841923, 2.841973, 32.293596], [2.836166, 2.844143, 40.414873], [2.874894, 2.863063, -0.020295], [5.684152, 5.686112, 28.222724], [5.683923, 5.683972, 36.359988], [5.723006, 5.702985, 44.426162], [2.841602, 2.841478, 28.223842], [2.841923, 2.841973, 36.359988], [2.788924, 2.841681, 44.453639], [2.886204, 5.462926, 26.164616], [2.878089, 5.458293, 34.326792], [2.886609, 5.463912, 42.451894], [5.623975, 2.692229, 26.161948], [5.623313, 2.657717, 34.326792], [5.602827, 2.682459, 42.454241], [2.801763, 0.185754, 22.188426], [2.804108, 0.223475, 30.256449], [2.805757, 0.225653, 38.393184], [2.777666, 0.246957, 46.441271], [0.067062, 3.024251, 30.258693], [0.060533, 3.026228, 38.393184], [-0.103755, 3.094296, 46.612984]]}}, "run_times": ["r²SCAN relaxation of a strained layer in the DFT code, 4 runs (20 atoms): 60 to 134 s each on 16 vCPUs (Intel Xeon).", "r²SCAN bands and permittivity of a strained layer in the DFT code, 2 runs (20 atoms): 87 to 184 s each on 16 vCPUs (AMD EPYC, Intel Xeon).", "r²SCAN, HSE06, dielectric-dependent hybrid and spin–orbit levels of a strained layer in the DFT code, 2 runs (20 atoms): 277 to 436 s each on 16 vCPUs (Intel Xeon).", "r²SCAN relaxation of the superlattice (120 atoms): 297 s on 16 vCPUs (Intel Xeon)."]}